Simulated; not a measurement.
{"formula": "CaSO4", "space_group": "Cmcm", "property": "point defect", "of": {"defect": "Li on Ca's site"}, "method": {"name": "DD-RSH-CAM supercell at one k-point, with the atoms held where r²SCAN left them after a search in PBEsol, and corrected for its size", "program": "VASP 6.6.1, with our DFT code for the band gap and the permittivities, and pydefect 0.10.1 for the correction", "known_error": "Four deep acceptors' levels were 0.4 to 1.2 eV deeper than measured."}, "notes": ["Charges from +1 to −1 were calculated, in a supercell of 72 atoms whose images lie 9.9 Å apart. There, at one mean-value k-point, away from Γ, VASP relaxed seven defect structures with PBEsol, and then, with r²SCAN, the best at each charge that the defect held. A relaxation stops, often at its first step in the second functional, once it is predicted to gain under 4 meV more in the first or 8 meV in the second, and that gain is counted. One that runs out of steps may have up to 50 meV left. The size correction (after Kumagai and Oba) uses a static permittivity of 5.8 to 7.3 by axis.", "Only the nearest neighbours are listed, so longer bonds may be left out.", "In our tests on nine oxides of Zn, Cd or main-group metals, DD-RSH-CAM's gap was always wider than the measured one, by 0.7 eV on average. So this gap may be too wide, and levels may lie nearer one edge or both than is given.", "The remaining notes are on the crystal's structure and ground state.", "The gap in r²SCAN is typically 20 to 30% too narrow, by our tests."], "caution": "Some of these results are doubtful; see the notes after them.", "values": {"host_band_gap_eV": 10.83, "stable_charges": [0, -1], "further_charges_may_be_stable": true, "transition_levels": [{"charges": "0/-1", "above_valence_band_eV": 2.56, "below_conduction_band_eV": 8.26}]}, "structure": {"cell": {"a": 7.005, "b": 6.203, "c": 7.011}, "sites": [["Ca", "4c", 0, 0.1495, 0.25], ["S", "4c", 0, 0.6531, 0.25], ["O", "8f", 0, 0.2036, 0.5813], ["O", "8g", 0.1702, 0.512, 0.25]], "relaxed_in": "r²SCAN", "starting_structure": "a measured one from the Crystallography Open Database"}, "ground_state": {"method": "r²SCAN", "program": "our DFT code", "energy_above_hull_meV_per_atom": 0, "magnetic_order": "none"}, "notes_on_the_results": {"notes": ["VASP then ran DD-RSH-CAM on three of the defect's structures and on the perfect cell, with the atoms held. Those are the states that were stable in r²SCAN or might become so, and the hybrid hasn't tested any other charge. The valence-band top is the perfect cell's highest level, moved by r²SCAN's step from its k-point to the true top, and the gap of 10.8 eV is DD-RSH-CAM's by our DFT code. DD-RSH-CAM's share of exact exchange falls from 100% at short range to 39% at long range, which is the inverse of the crystal's electronic permittivity, and is half way between at 0.3 Å.", "As the Fermi level rises through the gap, the defect's charge goes from 0 to −1. (0/−1) lies 2.56 eV above the valence-band top and 8.26 eV below the conduction-band bottom. No positive state was found to be stable in the gap (but no starting structure put a second hole into the first one's distortion).", "Counting from the valence-band top, the study from r²SCAN's energies, in HSE06's gap of 8.1 eV, has (0/−1) at 1.78 eV. That puts (0/−1) 6.31 eV below HSE06's conduction-band bottom. That study's energy at a charge of 0 isn't plain r²SCAN's, whose self-interaction tends to spread a carrier. The trapped hole's energy is taken from its orbital, as calculated in the same structure without that carrier.", "At a charge of −1, it has 8 O at 2.30 to 2.63 Å, where Ca had 8 O at 2.35 to 2.55 Å. At a charge of 0, with one unpaired electron and 91% of the atoms' spin on two O, it has 5 O at 2.11 to 2.59 Å, where Ca had 8 O at 2.35 to 2.55 Å (of which 3 O are now 2.89 to 3.09 Å away), and lies 0.5 Å off the site.", "At a charge of 0, DD-RSH-CAM leaves a force of 1.8 eV/Å, net of any in the perfect cell, on an atom, so that state might gain up to some tenths of an eV by relaxing. With self-interaction taken out, the study in r²SCAN traps a hole 1.78 eV from the valence-band top, at a charge of 0. Methods can differ by half an eV or more on such a carrier, even on one structure."]}, "run_times": {"this_property": ["Our DFT code, r²SCAN DFPT permittivity and Born charges with their ground state (12 atoms, 72 k-points, further k-points of its own for the field's response): 7 s on 16 vCPUs (AMD EPYC).", "Our DFT code, RPA@r²SCAN dielectric matrix at one q-point with its ground state (12 atoms, 4 k-points, 635 empty bands, 150 eV screening cutoff): 12 s on 16 vCPUs (AMD EPYC).", "Our DFT code, DD-RSH-CAM single point (12 atoms, 32 k-points): 22 s on 16 vCPUs (AMD EPYC).", "Our DFT code, r²SCAN single point (12 atoms, 72 k-points): 7 s on 4 vCPUs (AMD EPYC).", "Our DFT code, HSE06 single point (12 atoms, 32 k-points): 12 s on 16 vCPUs (AMD EPYC).", "Our DFT code, r²SCAN single point with band energies (12 atoms, 108 k-points, bands at 4 k-points): 8 s on 4 vCPUs (AMD EPYC).", "Our DFT code, r²SCAN DFPT Γ-point phonons, permittivity and Born charges with their ground state (12 atoms, 72 k-points, further k-points of its own for the field's response): 16 s on 16 vCPUs (AMD EPYC).", "pydefect, finite-size charge corrections, 17 runs: 2 to 4 s each on 4 vCPUs, summing to 46 s.", "Its runs, timed or not, include those on the perfect crystal, and the semilocal search for the defect's structures."]}}